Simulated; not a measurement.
{"formula": "LuVF7", "space_group": "P2_1/m", "property": "magnetic ground state among collinear orders", "method": {"name": "r²SCAN+U (U = 1 eV on V)", "program": "dft", "known_error": "On oxides and halides with a U in our tests, it told rightly whether a magnet has a net moment or is an antiferromagnet in 158 of 184, missed measured ordered moments by 0.3 μB on average, and gave an order to 10 of 11 that really have none. Its competing phases and elements may have used any of our builds. Put on one zero, their energies agreed within 0.13 meV per atom in nine of ten, but about one magnetic run in fifty ended in another state."}, "notes": ["The moments are spins alone, and a site's is that within a sphere whose radius is about 0.4 of its atom's shortest bond.", "A label such as F3 counts that element's sites, in the structure's order.", "In our tests on five chlorides and bromides, the gap in r²SCAN with a U was up to 1.5 eV too narrow. We have tested no fluoride, whose gap may be several eV too narrow.", "A U can give moments to a compound with one d electron that really has none, as it does the metal SrVO₃, and VO₂, whose ions really pair."], "caution": "Some of these results are doubtful; see the notes after them.", "structure": {"cell": {"a": 5.778, "b": 5.475, "c": 8.158, "beta": 106.44}, "sites": [["Lu", "2e", 0.1292, 0.25, 0.204], ["V", "2e", 0.337, 0.25, 0.7273], ["F", "2a", 0, 0, 0], ["F", "2e", 0.2751, 0.25, 0.4955], ["F", "2e", 0.397, 0.25, 0.9499], ["F", "4f", 0.1022, 0.0052, 0.7049], ["F", "4f", 0.4277, 0.509, 0.262]], "relaxed_in": "r²SCAN+U (U = 1 eV on V)", "starting_structure": "a guess, made by putting other elements into another crystal's structure, and relaxing or resizing it with learned potentials"}, "values": {"magnetic_order": "antiferromagnetic", "kind_of_order_is_decided_in_this_method": true, "net_moment_μB_per_formula_unit": 0.0, "site_moments_μB": {"V": [0.76, -0.76], "F3": [0.04, -0.04]}, "list_of_orders": [{"order": "the ground state's order (spins opposed in half of the V–V pairs at 5.11 Å, half at 5.31 Å, half at 5.36 Å and all at 5.78 Å)", "energy_meV_per_magnetic_atom": -0.6}, {"order": "spins opposed in half of the V–V pairs at 5.11 Å, half at 5.31 Å, half at 5.36 Å and none at 5.78 Å", "energy_meV_per_magnetic_atom": -0.4}, {"order": "spins opposed in none of the V–V pairs at 5.11 Å, none at 5.31 Å, all at 5.36 Å and all at 5.78 Å", "energy_meV_per_magnetic_atom": -0.2}, {"order": "spins opposed in none of the V–V pairs at 5.11 Å, all at 5.31 Å, none at 5.36 Å and all at 5.78 Å", "energy_meV_per_magnetic_atom": -0.2}, {"order": "spins opposed in all of the V–V pairs at 5.11 Å, none at 5.31 Å, all at 5.36 Å and all at 5.78 Å", "energy_meV_per_magnetic_atom": -0.2}, {"order": "parallel spins", "energy_meV_per_magnetic_atom": 0}]}, "ground_state": {"method": "r²SCAN+U", "program": "dft", "energy_above_hull_meV_per_atom": 0}, "notes_on_the_results": {"notes": ["By their coarse meshes of k-points, the list's energies can be several meV off.", "The lowest orders that were compared lie within 1 meV per magnetic atom of each other, so in this method the crystal would order only below about 10 K, if at all, unless other pairs of spins couple more strongly.", "Spins are opposed in half of the V–V pairs at 5.11 Å and in half at 5.31 Å.", "This is the lowest state found from 11 collinear starts. The list's distances and energies, per V, are from rougher runs with fewer k-points, on the structure relaxed from parallel spins. With the full k-points, and relaxed only where that promised a gain, this state lies 0.6 meV per V below parallel spins. Relaxing this order promised next to no gain, so its structure is the one to which the parallel start relaxed. The list leaves out further states, from −0.2 up.", "The electrons with a U may settle in several states, and this is the lowest that a search found in this cell."]}}